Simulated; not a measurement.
{"formula": "La2Cu5Ga", "space_group": "Cmcm", "property": "plasma frequency and Fermi velocity", "method": {"name": "r²SCAN", "program": "The DFT code and BoltzTraP2 26.3.1", "known_error": "In our tests on 28 metals, its plasma frequencies missed the measured ones by 13% in the median and were mostly too high, most of all in the magnets Fe and FeSn, at 1.7 and 2.6 times the measured."}, "notes": ["BoltzTraP2 interpolated the bands from 855 irreducible k-points. The sums over the Fermi surface are at 300 K, without spin–orbit coupling. The plasma frequency is Drude's, unscreened. All electrons are taken to have one mean free path λ, which isn't calculated. Correlations that make electrons heavier are left out."], "structure": {"cell": {"a": 4.296, "b": 15.707, "c": 8.87}, "sites": [["La", "4a", 0, 0, 0], ["La", "4c", 0, 0.2113, 0.25], ["Cu", "4c", 0, 0.4027, 0.25], ["Cu", "8f", 0, 0.1757, 0.6137], ["Cu", "8f", 0, 0.345, 0.5168], ["Ga", "4c", 0, 0.5621, 0.25]], "relaxed_in": "r²SCAN", "starting_structure": "a calculated one from the Alexandria database"}, "values": {"plasma_frequency_eV": 3.22, "rms_fermi_velocity_1e5_m_per_s": 3.39, "resistivity_times_mean_free_path_1e-16_ohm_m2": 17.2, "lowest_plasma_frequency_eV": 2.5, "highest_plasma_frequency_eV": 3.87, "resistivity_times_mean_free_path_along_best_axis_1e-16_ohm_m2": 12.5, "resistivity_times_mean_free_path_along_worst_axis_1e-16_ohm_m2": 25.8}, "ground_state": {"method": "r²SCAN", "program": "dft", "energy_above_hull_meV_per_atom": 54, "magnetic_order": "none"}, "notes_on_the_results": {"notes": ["The plasma frequency is 3.87 eV along a, 3.15 along c and 2.50 along b, with a root mean square of 3.22. On their own k-mesh, these sums have 0.64 states per eV and atom at the Fermi level.", "The resistivity times λ is 12.5 × 10⁻¹⁶ Ω m² along a, 18.0 along c and 25.8 along b, with a harmonic mean of 17.2."]}, "run_times": {"this_property": ["r²SCAN single point with band energies, 8 runs (16 atoms, 160 k-points): from 30 s (bands at 64 k-points) to 1.9 min (bands at 427 k-points) on 16 vCPUs, summing to 8.7 min.", "BoltzTraP2, band interpolation and Boltzmann transport, 4 runs (16 atoms): from 3 s (10 bands, 64 irreducible k-points) to 8 s (11 bands, 855 irreducible k-points) on 4 vCPUs (AMD EPYC), summing to 19 s.", "Together these used 2.3 vCPU-hours."]}}